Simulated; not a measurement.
{"formula": "K3Na3VCl8", "space_group": "R-3m", "property": "Bader charges", "method": {"name": "r²SCAN+U+rVV10 (U = 1 eV on V), with Bader's analysis of the density", "program": "our DFT code", "known_error": "In our tests on over 100 crystals, our DFT code's and VASP's mean charges of an element differed by 0.01 e in the median, and by about 0.3 e at most, in perchlorates, where our DFT code's match a calculation with all the electrons."}, "notes": ["A Bader charge is not an oxidation state: in a salt it's usually smaller, and in an alloy it also counts how the atoms share the space.", "Our own script averages the atoms' charges, and gives any maximum of the density on a bond between two like atoms of a non-metal or metalloid to those atoms.", "The remaining notes are on the crystal's structure and ground state.", "In our tests on five chlorides and bromides, the gap in r²SCAN with a U was up to 1.5 eV too narrow.", "r²SCAN+U+rVV10 can choose the wrong magnetic order, or give one to a crystal that really has none."], "caution": "The crystal's structure or ground state is in some doubt; see the notes after the results.", "structure": {"cell": {"a": 8.043, "c": 21.172}, "sites": [["K", "9d", 0.5, 0, 0.5], ["Na", "9e", 0.5, 0, 0], ["V", "3a", 0, 0, 0], ["Cl", "6c", 0, 0, 0.2602], ["Cl", "18h", 0.1514, 0.8486, 0.0669]], "relaxed_in": "r²SCAN+U+rVV10 (U = 1 eV on V)", "starting_structure": "a calculated one from the Alexandria database"}, "values": {"mean_charges_e": {"K": 0.85, "Na": 0.88, "V": 1.45, "Cl": -0.83}, "mean_basin_volumes_Å3": {"K": 20.6, "Na": 9.3, "V": 11.8, "Cl": 34.1}}, "ground_state": {"method": "r²SCAN+U+rVV10", "program": "our DFT code", "energy_above_hull_meV_per_atom": 38, "magnetic_order": "ferromagnetic", "kind_of_order_is_decided_in_this_method": false}, "notes_on_the_results": {"notes": ["The basins leave out 5% of the cell, where the density is under 0.001 electrons per bohr³.", "The remaining notes are on the crystal's structure and ground state.", "The magnetic order is undecided, since the lowest states are too close to rank with confidence. The spins lie 8.0 Å or more apart and hardly couple, so they would be paramagnetic at all but the lowest temperatures.", "The gap depends on the order: in r²SCAN+U+rVV10 and on the same k-points, another state, with opposed spins and no net moment, has a gap that is 0.08 eV wider."]}, "run_times": {"this_property": ["Our DFT code, r²SCAN+U+rVV10 single point with Bader charges (15 atoms, 128 k-points, spin-polarised): 32 s on 16 vCPUs (Intel Xeon)."]}}